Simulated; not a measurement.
{"formula": "Rb3Pu3TaSe8", "space_group": "R-3m", "property": "relaxed structure and formation energy", "method": {"name": "r²SCAN+rVV10", "program": "dft", "known_error": "On compounds of Pa to Cm in our tests, with or without rVV10, it missed over 50 measured formation enthalpies by 0.07 to 0.08 eV per atom and 147 volumes by 2.2% on average. Its competing phases and elements may have used any of our builds. Put on one zero, their energies agreed within 0.13 meV per atom in nine of ten, but about one magnetic run in fifty ended in another state."}, "notes": ["A learned potential took the relaxation's first steps, and DFT finished it. No distortion of lower symmetry was looked for, except any that an order of spins or orbitals brings, so the crystal may be unstable against one.", "The values with spin–orbit coupling rest on a further run, with no atom moved and the spins started along c. All the others leave it out. With Pa to Cm we haven't tested the coupling's effect on the formation energy against measurement, and it can differ much between functionals and between programs.", "The hull is built from a list of measured and predicted phases of these elements, in the same method. Most of those were relaxed by a learned potential and then loosely by DFT, which in a few left the potential's cell as it was.", "In our tests the cohesive energies of 22 transition metals missed by 0.4 eV per atom on average, and a compound carries its elements' errors in proportion.", "In our tests the cohesive energies of Th to Cm missed by up to 1 eV per atom.", "The density takes Pu's mass number as 244.", "The states at the Fermi level are averaged over about 0.1 eV.", "A label such as Se1 counts that element's sites, in the structure's order.", "Our list of phases has no other structure of this formula, so none was compared.", "A partly filled 5f shell has several states in r²SCAN, and a calculation can end in one that is up to 0.1 eV per atom above the lowest, with another gap and another ranking of the magnetic orders.", "The moments on plutonium are the spins alone, without the orbital moment, which opposes the spin and is usually as large or larger. The real moments on plutonium, and their order, may be quite different, or they may vanish. With five 5f electrons plutonium's real moment is about 1 μB at most, and with six it is zero, so a larger spin here doesn't mean a larger real moment.", "Plutonium has no stable isotope, so this crystal is radioactive.", "r²SCAN puts the filled 5f levels of plutonium too high and the empty ones too low, which can close a gap, and then makes its magnetic order unreliable.", "r²SCAN+rVV10 can give a metal moments that are too large, or that the real one lacks, and can choose the wrong order."], "caution": "Some of these results are doubtful; see the notes after them.", "values": {"formation_energy_eV_per_atom": -1.576, "energy_above_hull_meV_per_atom": 77, "cohesive_energy_eV_per_atom": 4.48, "band_gap_eV": 0.0, "states_at_fermi_level_per_eV_per_atom": 0.47, "unenhanced_sommerfeld_coefficient_mJ_per_K2_per_mol_of_atoms": 1.1, "density_g_per_cm3": 6.21, "volume_Å3_per_atom": 32.1, "magnetic_order": "ferromagnetic", "kind_of_order_is_decided_in_this_method": false, "net_moment_μB_per_formula_unit": 16.0, "formation_energy_with_spin_orbit_eV_per_atom": -1.558, "band_gap_with_spin_orbit_eV": 0.0, "states_at_fermi_level_with_spin_orbit_per_eV_per_atom": 0.36, "dimensions_of_bonding": 3, "is_polar": false, "nearest_neighbours_Å": {"Ta–Se": 2.65, "Pu–Se": 2.9, "Rb–Se": 3.38}, "neighbours": {"Rb": "6 Se (2 at 3.38 and 4 at 3.41 Å)", "Pu": "6 Se (2 at 2.90 and 4 at 2.93 Å) [PuSe₆ octahedron, angles 78 to 102°]", "Ta": "6 Se at 2.65 Å [TaSe₆ octahedron]", "Se1": "3 Pu at 2.90 Å and 3 Rb at 3.38 Å", "Se2": "1 Ta at 2.65 Å, 2 Pu at 2.93 Å and 2 Rb at 3.41 Å"}, "lowest_mixture_of_other_formulas": [{"formula": "RbPuSe2", "space_group": "R-3m", "share_of_atoms": 0.444, "formation_energy_eV_per_atom": -1.82, "structure_is_by_analogy": true}, {"formula": "Pu2Se3", "space_group": "Pnma", "share_of_atoms": 0.222, "formation_energy_eV_per_atom": -1.929, "structure_is_from": "the Materials Project"}, {"formula": "Rb3TaSe4", "space_group": "Pnma", "share_of_atoms": 0.178, "formation_energy_eV_per_atom": -1.35, "structure_is_by_analogy": true}, {"formula": "RbTa2Se4", "space_group": "P-6m2", "share_of_atoms": 0.156, "formation_energy_eV_per_atom": -1.127, "structure_is_from": "our own calculations"}], "energy_above_that_mixture_meV_per_atom": 77}, "structure": {"cell": {"a": 8.32, "c": 24.093}, "sites": [["Rb", "9d", 0.5, 0, 0.5], ["Pu", "9e", 0.5, 0, 0], ["Ta", "3a", 0, 0, 0], ["Se", "6c", 0, 0, 0.2655], ["Se", "18h", 0.1514, 0.8486, 0.0621]], "relaxed_in": "r²SCAN+rVV10", "before_relaxation": {"source": "a calculated one from the Alexandria database", "space_group": "R-3m", "cell": {"a": 8.291, "c": 24.594}, "sites": [["Rb", "9d", 0.5, 0, 0.5], ["Pu", "9e", 0.5, 0, 0], ["Ta", "3a", 0, 0, 0], ["Se", "6c", 0, 0, 0.2668], ["Se", "18h", 0.1525, 0.8475, 0.0617]]}}, "notes_on_the_results": {"notes": ["Through its 6 Se, Pu shares edges with 4 Pu and 2 Ta. Through its 6 Se, Ta shares edges with 6 Pu. That count leaves out Rb.", "The formation energy is relative to bcc Rb, distorted δ-Pu (not its usual form, antiferromagnetic in r²SCAN+rVV10, unlike the real metal), bcc Ta and trigonal Se.", "The magnetic order is undecided, since the lowest states are too close to rank with confidence.", "The Ta ions lie on a symmetry axis and, by a rough count from the net moment, may have their d level partly filled. Uniform strains that split it led to no clearly lower state, but no run started from a Jahn–Teller distortion that alternates from ion to ion. So r²SCAN+rVV10 could have missed a gap that needs such a distortion, or an order of the orbitals or charges."]}, "run_times": {"relaxation_and_ground_state": ["The learned potential PET-OMat, first guess at the structure, which DFT may not use (15 atoms): 6 s on 4 vCPUs (Intel Xeon).", "r²SCAN+rVV10 single point (15 atoms, 25 k-points, spin-polarised): 75 s on 4 vCPUs (AMD EPYC).", "r²SCAN+rVV10 single point, 18 runs (spin-polarised): from 38 s (15 atoms, 50 k-points, light settings) to 9.4 min (30 atoms, 100 k-points) on 16 vCPUs, summing to 60 min.", "r²SCAN+rVV10 relaxation (15 atoms, 108 k-points, spin-polarised, 6 steps): 6.9 min on 16 vCPUs (Intel Xeon).", "r²SCAN+rVV10 single point, unfinished (60 atoms, 64 k-points, spin-polarised, light settings): 5.0 h on 16 vCPUs (Intel Xeon).", "r²SCAN+rVV10 single point, with its SCF unconverged (15 atoms, 50 k-points, spin-polarised, light settings): 98 s on 16 vCPUs (AMD EPYC).", "r²SCAN+rVV10 single point with band energies, 2 runs (15 atoms, 200 k-points, spin-polarised): 54 s (bands at 3 k-points) and 89 s (bands at 65 k-points) on 16 vCPUs (AMD EPYC).", "r²SCAN+rVV10 single point with density of states (15 atoms, 50 k-points, 400-point k-mesh for the density of states, spin-polarised): 66 s on 16 vCPUs (AMD EPYC).", "r²SCAN+rVV10+SOC single point with density of states (15 atoms, 50 k-points, 400-point k-mesh for the density of states): 4.5 min on 16 vCPUs (AMD EPYC).", "Together these used 100 vCPU-hours."]}}